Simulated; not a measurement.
{"formula": "Tl2GeO3", "space_group": "Cmc2_1", "property": "effective masses", "method": {"name": "r²SCAN+rVV10 without spin–orbit coupling or phonons, as the bare bands' conductivity masses, averaged over each edge's carriers at 300 K", "program": "The DFT code and BoltzTraP2 26.3.1", "known_error": "In our tests against HSE06 with spin–orbit coupling, r²SCAN's mean masses were 8% off for the electrons of 12 semiconductors and 13% off for the holes of nine, which were mostly too light."}, "notes": ["The layers lie in the bc plane.", "A carrier's mass is the harmonic mean over directions.", "The distance to the next band is the least at one k-point, among the states within 0.1 eV of the edge.", "Spin–orbit coupling on its heavy atoms can change the masses markedly.", "Coordinates of k are in the reciprocal axes of the conventional cell.", "The remaining notes are on the crystal's structure and ground state.", "The gap in r²SCAN+rVV10 is typically 20 to 30% too narrow, by our tests.", "With spin–orbit coupling a gap in r²SCAN+rVV10 is usually too narrow, so it needn't be nearer the real one than the gap without."], "values": {"electron_mass_mₑ": 0.35, "electron_masses_by_direction_mₑ": {"along a": 0.23, "along c": 0.44, "along b": 0.49}, "electron_mass_within_layers_mₑ": 0.47, "electron_density_of_states_mass_mₑ": 0.4, "effective_density_of_conduction_states_at_300_K_per_cm3": 6.4e+18, "conduction_bottom_at": "Γ", "distance_to_the_next_conduction_band_eV": 0.38, "hole_mass_mₑ": 1.6, "hole_masses_by_direction_mₑ": {"along c": 1.2, "along a": 1.2, "along b": 3.8}, "hole_mass_within_layers_mₑ": 1.8, "hole_density_of_states_mass_mₑ": 3.1, "effective_density_of_valence_states_at_300_K_per_cm3": 1.3e+20, "valence_top_at": "near k = (0, 0, 0.4)", "distance_to_the_next_valence_band_eV": 0.0}, "structure": {"cell": {"a": 15.746, "b": 5.45, "c": 4.971}, "sites": [["Tl", "8b", 0.1617, 0.2326, 0], ["Ge", "4a", 0, 0.3117, 0.4709], ["O", "4a", 0, 0.3814, 0.1136], ["O", "8b", 0.0971, 0.1826, 0.542]], "relaxed_in": "r²SCAN+rVV10", "starting_structure": "a calculated one from the Alexandria database"}, "ground_state": {"method": "r²SCAN+rVV10", "program": "dft", "energy_above_hull_meV_per_atom": 5, "magnetic_order": "none"}, "run_times": {"this_property": ["r²SCAN+rVV10 single point with band energies, 2 runs (12 atoms, 48 k-points): 10 s (bands at 1 k-point) and 19 s (bands at 51 k-points) on 4 vCPUs (Intel Xeon).", "r²SCAN+rVV10 single point with band energies, 5 runs (12 atoms, 48 k-points): from 11 s (bands at 258 k-points) to 23 s (bands at 287 k-points) on 16 vCPUs (AMD EPYC), summing to 84 s.", "BoltzTraP2, band interpolation and Boltzmann transport (12 atoms, 4 bands, 807 irreducible k-points): 24 s on 4 vCPUs (AMD EPYC).", "Together these used 26 vCPU-minutes."]}}